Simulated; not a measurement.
{"formula": "K2CuSi4O10", "space_group": "P2_1/m", "property": "a calculation that gave no result", "of": {"calculation": "magnetocrystalline anisotropy", "settings": {"functional": "r2SCAN", "self-consistent": false}}, "method": {"name": "magnetocrystalline anisotropy, for the crystal as relaxed in r²SCAN+U (U = 3 eV on Cu)", "program": "dft"}, "notes": ["The remaining notes are on the crystal's structure and ground state.", "In our tests on ten oxides and oxychlorides of divalent Cu, the gap in r²SCAN with a U missed measured ones by 0.4 eV on average, and was from 1.0 too narrow to 0.4 too wide.", "r²SCAN+U can choose the wrong magnetic order, or give one to a crystal that really has none."], "caution": "The crystal's structure or ground state is in some doubt; see the notes after the results.", "structure": {"cell": {"a": 11.054, "b": 8.245, "c": 11.303, "beta": 111}, "sites": [["K", "2e", 0.0227, 0.25, 0.4563], ["K", "2e", 0.4177, 0.25, 0.4131], ["K", "2e", 0.536, 0.25, 0.0294], ["K", "2e", 0.9435, 0.25, 0.0577], ["Cu", "4f", 0.211, 0.5041, 0.7868], ["Si", "4f", 0.0967, 0.5559, 0.2616], ["Si", "4f", 0.2475, 0.0589, 0.0877], ["Si", "4f", 0.2728, 0.558, 0.5357], ["Si", "4f", 0.4865, 0.0655, 0.7507], ["O", "2e", 0.2067, 0.25, 0.0635], ["O", "2e", 0.5439, 0.25, 0.768], ["O", "2e", 0.6905, 0.25, 0.4621], ["O", "2e", 0.9211, 0.25, 0.7264], ["O", "4f", 0.0295, 0.5426, 0.7506], ["O", "4f", 0.1407, 0.5227, 0.14], ["O", "4f", 0.1752, 0.515, 0.605], ["O", "4f", 0.2188, 0.0036, 0.3882], ["O", "4f", 0.2504, 0.5346, 0.9671], ["O", "4f", 0.3882, 0.0562, 0.205], ["O", "4f", 0.3946, 0.031, 0.8276], ["O", "4f", 0.4144, 0.033, 0.5977]], "relaxed_in": "r²SCAN+U (U = 3 eV on Cu)", "starting_structure": "a measured one from the Crystallography Open Database"}, "ground_state": {"method": "r²SCAN+U", "program": "dft", "energy_above_hull_meV_per_atom": 0, "magnetic_order": "antiferromagnetic", "kind_of_order_is_decided_in_this_method": false}, "notes_on_the_results": {"notes": ["The anisotropy is not settled, since second variation couldn't be solved, and self-consistent runs alone aren't made for an order of so low a symmetry. The finest k-mesh has 12 points, with a smearing of 0.05 eV.", "The remaining notes are on the crystal's structure and ground state.", "The magnetic order is undecided, since the lowest states are too close to rank with confidence.", "The gap depends on the order: in r²SCAN+U and on the same k-points, another state, with a net moment of 0.5 μB per formula unit, has a gap that is 0.11 eV narrower."]}, "run_times": {"this_calculation": ["r²SCAN single point with force-theorem magnetic anisotropy, stopped by an error (68 atoms, 12 k-points, spin-polarised): 7.9 min on 16 vCPUs (AMD EPYC).", "r²SCAN single point (68 atoms, 12 k-points, spin-polarised): 1.8 min on 16 vCPUs (AMD EPYC).", "pymatgen, Ewald sums of magnetic dipoles: 2 s on 4 vCPUs (Intel Xeon).", "Together these used 2.6 vCPU-hours."]}}